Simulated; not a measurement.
{"formula": "Li3AuO3", "space_group": "P4_2/mnm", "property": "spin–orbit splittings at the band edges", "method": {"name": "r²SCAN with spin–orbit coupling", "program": "dft", "known_error": "In our tests on 11 semiconductors with no atom heavier than tellurium, r²SCAN's split-off energies were typically 5% under the measured ones (in Carrier and Wei, arXiv:cond-mat/0403409), while its gaps are usually too narrow, and its spin splittings have had only one test against measurement (Sakano et al., arXiv:1205.3005)."}, "notes": ["The bands, and so the gap, were made self-consistent with spin–orbit coupling, with no atom moved.", "The crystal has an inversion, which with time reversal keeps every level twofold, so no band's spins are split.", "Coordinates of k are in the reciprocal axes of the conventional cell.", "The remaining notes are on the crystal's structure and ground state.", "In our tests on compounds of Rh, Ir, Pd, Pt or Au with oxygen or a halogen, the gap in r²SCAN was typically 30 to 50% narrower than HSE06's, which may itself be too wide."], "values": {"r²SCAN_gap_without_the_coupling_eV": 2.33, "r²SCAN_gap_with_the_coupling_eV": 2.35, "valence_top_at": "near k = (0, 0, 0.13)", "conduction_bottom_at": "A", "valence_spin_splitting_meV": 0, "valence_spin_splitting_coefficient_α_eV_Å": 0, "conduction_spin_splitting_meV": 0, "conduction_spin_splitting_coefficient_α_eV_Å": 0}, "structure": {"cell": {"a": 9.11, "c": 3.56}, "sites": [["Li", "4f", 0.1674, 0.1674, 0], ["Li", "8i", 0.1411, 0.5917, 0], ["Au", "4f", 0.3819, 0.3819, 0], ["O", "4g", 0.3931, 0.6069, 0], ["O", "8i", 0.1636, 0.381, 0]], "relaxed_in": "r²SCAN", "starting_structure": "a measured one from the Crystallography Open Database"}, "ground_state": {"method": "r²SCAN", "program": "dft", "energy_above_hull_meV_per_atom": 0, "magnetic_order": "none"}, "notes_on_the_results": {"notes": ["Without the coupling, neither edge is a threefold level that lies clear of the other bands, so no split-off energy is given."]}, "run_times": {"this_property": ["r²SCAN+SOC single point with band energies (28 atoms, 32 k-points, with a search for the band edges over many further k-points): 20 s on 16 vCPUs (AMD EPYC)."]}}